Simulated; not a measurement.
{"formula": "Ca3ZnIn3Ge2", "space_group": "P-62m", "property": "Bader charges", "method": {"name": "r²SCAN, with Bader's analysis of the density", "program": "our DFT code", "known_error": "In our tests on over 100 crystals, our DFT code's and VASP's mean charges of an element differed by 0.01 e in the median, and by about 0.3 e at most, in perchlorates, where our DFT code's match a calculation with all the electrons."}, "notes": ["A Bader charge is not an oxidation state: in a salt it's usually smaller, and in an alloy it also counts how the atoms share the space.", "Our own script averages the atoms' charges, and gives any maximum of the density on a bond between two like atoms of a non-metal or metalloid to those atoms.", "Electrons between the atoms, as in an electride, count as an atom's unless the density has a maximum there."], "values": {"mean_charges_e": {"Ca": 1.36, "Zn": -0.57, "In": -0.24, "Ge": -1.4}, "mean_basin_volumes_Å3": {"Ca": 14.7, "Zn": 21.7, "In": 27.4, "Ge": 32.2}}, "structure": {"cell": {"a": 7.427, "c": 4.444}, "sites": [["Ca", "3f", 0.4143, 0, 0], ["Zn", "1a", 0, 0, 0], ["In", "3g", 0.7512, 0, 0.5], ["Ge", "2d", "1/3", "2/3", 0.5]], "relaxed_in": "r²SCAN", "starting_structure": "a calculated one from the Alexandria database"}, "ground_state": {"method": "r²SCAN", "program": "our DFT code", "energy_above_hull_meV_per_atom": 36, "magnetic_order": "none"}, "run_times": {"this_property": ["Our DFT code, r²SCAN single point with Bader charges (9 atoms, 539 k-points): 28 s on 4 vCPUs (AMD EPYC)."]}}